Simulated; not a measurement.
{"formula": "La2PtGe2", "space_group": "C2/m", "property": "band gap", "method": {"name": "HSE06, without phonons or spin–orbit coupling", "program": "dft", "known_error": "In our tests HSE06 closed several narrow gaps, of up to 0.3 eV, and an optical one of 0.75 eV. A zero can also be false where the real crystal has a lower symmetry."}, "structure": {"cell": {"a": 11.245, "b": 4.415, "c": 11.267, "beta": 118.02}, "sites": [["La", "4i", 0.0971, 0, 0.3936], ["La", "4i", 0.2918, 0, 0.8576], ["Pt", "4i", 0.4475, 0, 0.1918], ["Ge", "4i", 0.0487, 0, 0.9202], ["Ge", "4i", 0.3853, 0, 0.3881]], "relaxed_in": "r²SCAN", "starting_structure": "a calculated one from the Alexandria database"}, "values": {"band_gap_eV": 0.0, "band_gap_with_spin_orbit_eV": null}, "ground_state": {"method": "r²SCAN", "program": "dft", "energy_above_hull_meV_per_atom": 6, "band_gap_eV": 0.0, "band_gap_with_spin_orbit_eV": 0.0, "magnetic_order": "none"}, "notes_on_the_results": {"notes": ["HSE06 with spin–orbit coupling wasn't run, since so plain a metal would have no gap with it either."]}, "run_times": {"this_property": ["HSE06 single point with band energies (10 atoms, 64 k-points, bands at 13 k-points): 40 s on 16 vCPUs (AMD EPYC)."]}}